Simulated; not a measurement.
{"formula": "Pd3Cd", "space_group": "I4/mmm", "property": "relaxed structure and formation energy", "method": {"name": "r²SCAN", "program": "dft", "known_error": "On alloys and other crystals with few anions or none in our tests, it missed measured formation enthalpies by 0.05 eV per atom and volumes by 1.5% on average. Its competing phases and elements may have used any of our builds. Put on one zero, their energies agreed within 0.13 meV per atom in nine of ten, but about one magnetic run in fifty ended in another state."}, "notes": ["A learned potential took the relaxation's first steps, and DFT finished it. No distortion of lower symmetry was looked for, except any that an order of spins or orbitals brings, so the crystal may be unstable against one.", "The hull is built from a list of measured and predicted phases of these elements, in the same method. Most of those were relaxed by a learned potential and then loosely by DFT, which in a few left the potential's cell as it was.", "In our tests the cohesive energies of 22 transition metals missed by 0.4 eV per atom on average, and a compound carries its elements' errors in proportion.", "The states at the Fermi level are averaged over about 0.1 eV.", "A label such as Pd1 counts that element's sites, in the structure's order.", "The formation energy is relative to fcc Pd (ferromagnetic in r²SCAN, unlike the real metal; the moments lower that metal by about 10 meV per Pd atom) and hcp Cd."], "caution": "Some of these results are doubtful; see the notes after them.", "structure": {"cell": {"a": 3.999, "c": 7.936}, "sites": [["Pd", "2a", 0, 0, 0], ["Pd", "4d", 0, 0.5, 0.25], ["Cd", "2b", 0, 0, 0.5]], "relaxed_in": "r²SCAN", "before_relaxation": {"source": "a calculated one from the Materials Project", "space_group": "I4/mmm", "cell": {"a": 4.008, "c": 7.957}, "sites": [["Pd", "2a", 0, 0, 0], ["Pd", "4d", 0, 0.5, 0.25], ["Cd", "2b", 0, 0, 0.5]]}}, "values": {"formation_energy_eV_per_atom": -0.3, "energy_above_hull_meV_per_atom": 0, "cohesive_energy_eV_per_atom": 3.64, "band_gap_eV": 0.0, "states_at_fermi_level_per_eV_per_atom": 0.54, "unenhanced_sommerfeld_coefficient_mJ_per_K2_per_mol_of_atoms": 1.28, "density_g_per_cm3": 11.29, "volume_Å3_per_atom": 15.87, "magnetic_order": "none", "dimensions_of_bonding": 3, "is_polar": false, "nearest_neighbours_Å": {"Pd–Cd": 2.82, "Pd–Pd": 2.82}, "neighbours": {"Pd1": "8 Pd at 2.82 Å and 4 Cd at 2.83 Å [cuboctahedron]", "Pd2": "8 Pd (4 at 2.82 and 4 at 2.83 Å) and 4 Cd at 2.82 Å [cuboctahedron]", "Cd": "12 Pd (8 at 2.82 and 4 at 2.83 Å) [cuboctahedron]"}, "shortest_distances_of_other_pairs_Å": {"Cd–Cd": 4.0}, "lowest_mixture_of_other_formulas": [{"formula": "Pd5Cd", "space_group": "C2/m", "share_of_atoms": 0.5, "formation_energy_eV_per_atom": -0.202, "structure_is_from": "Alexandria"}, {"formula": "Pd2Cd", "space_group": "Pnma", "share_of_atoms": 0.5, "formation_energy_eV_per_atom": -0.369, "structure_is_by_analogy": true}], "energy_above_that_mixture_meV_per_atom": -15}, "notes_on_the_results": {"notes": ["Learned potentials relaxed some other structures of this formula and put them higher, and DFT didn't calculate them, so one may still be lower.", "No lower state came from starting with parallel spins."]}, "run_times": {"relaxation_and_ground_state": ["The learned potential PET-MAD, first guess at the structure, which DFT may not use (4 atoms): 10 s on 4 vCPUs (Intel Xeon).", "r²SCAN single point, 4 runs (4 atoms): from 4 s (128 k-points, spin-polarised) to 13 s (600 k-points, spin-polarised, light settings) on 4 vCPUs, summing to 28 s.", "r²SCAN relaxation (4 atoms, 600 k-points, 5 steps): 18 s on 4 vCPUs (Intel Xeon Platinum 8259CL).", "r²SCAN relaxation (4 atoms, 3,456 k-points, 5 steps): 6 s on 16 vCPUs (AMD EPYC).", "r²SCAN single point with band energies (4 atoms, 800 k-points, bands at 301 k-points): 11 s on 4 vCPUs (Intel Xeon 6975P-C).", "Together these used 6.1 vCPU-minutes."]}}